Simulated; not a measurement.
{"formula": "TiCuSi2", "space_group": "I4/mmm", "property": "relaxed structure and formation energy", "method": {"name": "r²SCAN", "program": "dft", "known_error": "On alloys and other crystals with few anions or none in our tests, it missed measured formation enthalpies by 0.05 eV per atom and volumes by 1.5% on average. Its competing phases and elements may have used any of our builds. Put on one zero, their energies agreed within 0.13 meV per atom in nine of ten, but about one magnetic run in fifty ended in another state."}, "notes": ["A learned potential took the relaxation's first steps, and DFT finished it. No distortion of lower symmetry was looked for, except any that an order of spins or orbitals brings, so the crystal may be unstable against one.", "The hull is built from a list of measured and predicted phases of these elements, in the same method. Most of those were relaxed by a learned potential and then loosely by DFT, which in a few left the potential's cell as it was.", "In our tests the cohesive energies of 22 transition metals missed by 0.4 eV per atom on average, and a compound carries its elements' errors in proportion.", "The states at the Fermi level are averaged over about 0.1 eV.", "A label such as Si1 counts that element's sites, in the structure's order.", "The formation energy is relative to ω-Ti (lower in r²SCAN than its usual form), fcc Cu and diamond Si.", "The TiSi₂ in the mixture lies 23 meV per atom below its usual form, which is in space group Fddd (COD 1532210)."], "structure": {"cell": {"a": 3.6, "c": 16.927}, "sites": [["Ti", "4e", 0, 0, 0.1136], ["Cu", "4d", 0, 0.5, 0.25], ["Si", "4c", 0, 0.5, 0], ["Si", "4e", 0, 0, 0.3424]], "relaxed_in": "r²SCAN", "before_relaxation": {"source": "a calculated one from the Alexandria database", "space_group": "I4/mmm", "cell": {"a": 3.617, "c": 17.059}, "sites": [["Ti", "4e", 0, 0, 0.1134], ["Cu", "4d", 0, 0.5, 0.25], ["Si", "4c", 0, 0.5, 0], ["Si", "4e", 0, 0, 0.3439]]}}, "values": {"formation_energy_eV_per_atom": -0.339, "energy_above_hull_meV_per_atom": 96, "cohesive_energy_eV_per_atom": 4.82, "band_gap_eV": 0.0, "states_at_fermi_level_per_eV_per_atom": 0.35, "unenhanced_sommerfeld_coefficient_mJ_per_K2_per_mol_of_atoms": 0.81, "density_g_per_cm3": 5.07, "volume_Å3_per_atom": 13.71, "magnetic_order": "none", "dimensions_of_bonding": 3, "is_polar": false, "nearest_neighbours_Å": {"Cu–Si": 2.38, "Si–Si": 2.55, "Ti–Si": 2.63}, "neighbours": {"Ti": "8 Si (4 at 2.63 and 4 at 2.65 Å) and 4 Cu at 2.93 Å [distorted cuboctahedron]", "Cu": "4 Si at 2.38 Å, 4 Cu at 2.55 Å and 4 Ti at 2.93 Å [cuboctahedron]", "Si1": "4 Si at 2.55 Å and 4 Ti at 2.63 Å", "Si2": "4 Cu at 2.38 Å and 4 Ti at 2.65 Å"}, "shortest_distances_of_other_pairs_Å": {"Ti–Ti": 3.6}, "lowest_mixture_of_other_formulas": [{"formula": "TiSi2", "space_group": "Cmcm", "share_of_atoms": 0.6, "formation_energy_eV_per_atom": -0.547, "structure_is_from": "the Materials Project"}, {"formula": "Cu4Si", "space_group": "P2_13", "share_of_atoms": 0.25, "formation_energy_eV_per_atom": -0.081, "structure_is_from": "our own calculations"}, {"formula": "TiCuSi", "space_group": "Pnma", "share_of_atoms": 0.15, "formation_energy_eV_per_atom": -0.57, "structure_is_from": "the Materials Project"}], "energy_above_that_mixture_meV_per_atom": 95}, "notes_on_the_results": {"notes": ["The crystal lies 96 meV per atom above another structure of this formula, one built by analogy with a form of HfCuSi₂, in space group P4/nmm. That structure has a formation energy of −0.435 eV per atom and 13.6 Å³ per atom, and is listed with 8 atoms in its primitive cell. On its own mesh of k-points, that structure's gap is zero in r²SCAN.", "No lower state came from starting with parallel or opposed spins."]}, "run_times": {"relaxation_and_ground_state": ["The learned potential PET-MAD, first guess at the structure, which DFT may not use (8 atoms): 13 s on 4 vCPUs (AMD EPYC).", "r²SCAN single point, 9 runs: from 8 s (8 atoms, 288 k-points, spin-polarised, light settings) to 43 s (16 atoms, 144 k-points, spin-polarised, light settings) on 4 vCPUs (Intel Xeon), summing to 2.4 min.", "r²SCAN single point, 2 runs (16 atoms, 144 k-points, spin-polarised, light settings): 13 to 14 s each on 16 vCPUs (Intel Xeon).", "r²SCAN relaxation, 2 runs (8 atoms, 5 steps): 11 s (512 k-points) and 12 s (800 k-points) on 16 vCPUs (Intel Xeon).", "r²SCAN single point with band energies (8 atoms, 512 k-points, bands at 184 k-points): 18 s on 4 vCPUs (Intel Xeon).", "Together these used 25 vCPU-minutes."]}}